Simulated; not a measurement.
{"formula": "Fr2CuInCl6", "space_group": "Fm-3m", "property": "refractive index and optical absorption", "method": {"name": "r²SCAN+rVV10 by independent particles, moved to HSE06's gap, without excitons, local fields, phonons or spin–orbit coupling", "program": "dft"}, "notes": ["The remaining notes are on the crystal's structure and ground state.", "Nearly all the compounds of Fr from which the hull is built are copies of like elements' compounds, so a missing competing phase is likelier than usual.", "r²SCAN binds monovalent Cu in halides too weakly against divalent Cu and the metal, by 0.3 to 0.5 eV for each Cu atom in our tests against measurement. So it makes the real CuCl, CuBr and CuI unstable, and halides with less Cu too stable.", "r²SCAN+rVV10 puts Cu's and Ag's filled d levels too high, so such a compound's gap is typically 1 to 2 eV too narrow, and can close."], "caution": "Some of these results are doubtful; see the notes after them.", "values": {"refractive_index_at_589_nm": null, "onset_of_direct_absorption_at_1_per_μm_eV": null}, "structure": {"cell": {"a": 10.215}, "sites": [["Fr", "8c", 0.25, 0.25, 0.25], ["Cu", "4a", 0, 0, 0], ["In", "4b", 0.5, 0.5, 0.5], ["Cl", "24e", 0.2486, 0, 0]], "relaxed_in": "r²SCAN+rVV10", "starting_structure": "a guess, made by putting other elements into another crystal's structure, with its cell estimated from like compounds, by learned potentials and a fit to DFT's volumes"}, "ground_state": {"method": "r²SCAN+rVV10", "program": "dft", "energy_above_hull_meV_per_atom": 22, "magnetic_order": "none"}, "notes_on_the_results": {"notes": ["The unshifted direct gap is under 0.15 eV. The dipoles grow as one over that gap, and a shift doesn't shrink them, so the absorption near the edge can be far too high. So none of the figures in these notes is given as a value.", "Optical spectrum by independent particles, in the DFT code with r²SCAN+rVV10, without excitons, local fields, phonons or spin–orbit coupling. Every transition is moved up by 1.16 eV, which makes the least direct gap 1.23 eV, as in HSE06. That is also its band gap.", "The transition across r²SCAN+rVV10's least direct gap, at Γ, is forbidden or nearly so: its Kane energy 2|p|²/m is under 0.01 eV. The first one at that point whose mean Kane energy is 1 eV or more lies 2.30 eV higher.", "Averaged over polarisations, absorption reaches 1 per μm (10⁴ cm⁻¹) at 1.24 eV, which is 0.02 eV above the band gap of 1.23 eV, and 10 per μm at 2.89 eV. At 589 nm (2.10 eV) it is 4.5 per μm.", "Up to 8 eV, the mean ε₂, smoothed by 0.1 eV, has peaks of 2.7 at 3.3 eV and 1.6 at 5.7 eV.", "With the ions held, the mean permittivity is 4.32 in the static limit, for a long-wave index of 2.08. At 589 nm the refractive index is 2.14. That photon's energy lies above the direct gap, so the index there is the real part of a complex one, and can change fast with the wavelength. The index rises by 0.0219 from 656 to 486 nm, for an Abbe number of 52.1, which doesn't count, since the crystal absorbs at or near those wavelengths.", "Sunlight (AM1.5G) offers 38.6 mA/cm² above the band gap of 1.23 eV, of which a film 500 nm thick on a mirror, with no reflection at its front, absorbs 36.8. With only the radiative loss of a perfect absorber with that gap, the film's efficiency would be 31.6%.", "The shift exceeds the gap that it corrects, so the strength of the absorption near the edge is uncertain."], "on_the_method": {"known_error": "Our tests don't cover a spectrum that fails its checks."}}, "run_times": {"this_property": ["HSE06 single point (10 atoms, 4×4×4 k-mesh): 8 s on 16 vCPUs (AMD EPYC).", "r²SCAN+rVV10 single point with independent-particle optics, 2 runs (10 atoms, 6×6×6 k-mesh): 47 s (1 k-point for the optics, 14 empty bands) and 5.9 min (49 empty bands, k·p interpolation between the k-points) on 4 vCPUs (Intel Xeon).", "Together these used 29 vCPU-minutes."]}}